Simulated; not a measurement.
{"formula": "La2Rh4Ga3Sn", "space_group": "P-4m2", "property": "optical response and colour of a metal", "method": {"name": "r²SCAN", "program": "dft", "known_error": "In our tests on 21 metals, its reflectance near 633 nm missed the measured one by 4 percentage points in the median, but by 19 to 28 in copper, TiN and AuAl₂, and in an earlier test by 38 in VN."}, "notes": ["The spectrum is that of independent particles, without local fields or spin–orbit coupling. The free electrons' damping isn't calculated, but taken as 0.1 eV. The transitions between bands are smeared by 0.1 eV, and their lifetimes, which would smooth peaks and dips, are left out.", "A reflectance is a flat surface's at normal incidence, and the colour is that of its mirror reflection in daylight. They and ε are means over polarisations. The film is free-standing and has that mean ε, and the sunlight is AM1.5G. The sphere is far smaller than the wavelength, and a value for a range is a mean over photon energy.", "r²SCAN misplaces the f levels of La, so the transitions from or to them are unreliable.", "The lowest plasmon is taken as the first energy at which ε₁ rises through zero with an ε₂ under 2, or under 5 if that zero is sharp. The strongest peak of energy loss can lie far higher. Over 8 eV ε₁ often grazes zero, so the plasmon can be many eV wide, and another zero could have counted. Its energy hasn't been tested against measurement."], "values": {"unscreened_plasma_energy_of_free_electrons_eV": 3.72, "least_unscreened_plasma_energy_over_polarisations_eV": 2.51, "polarisation_of_plasmon_and_onset": "across c", "lowest_plasmon_eV": 13.08, "interband_onset_eV": null, "reflectance_percent": {"450 nm": 50, "550 nm": 56, "633 nm": 53, "650 nm": 53}, "permittivity_at_633_nm": {"ε1": -1.3, "ε2": 18}, "interband_ε2": {"0.5 eV": 50, "0.75 eV": 48, "1 eV": 53, "1.25 eV": 34, "1.5 eV": 20, "2 eV": 18, "3 eV": 13, "5 eV": 6.2}, "plasmonic_quality_−ε1/ε2_at_633_nm": 0.07, "colour_CIELAB": {"L*": 79, "a*": -3, "b*": 4, "C*": 5}, "sunlight_absorbed_by_an_opaque_piece_percent": 40, "daylight_through_a_10_nm_film_percent": 26, "width_of_hyperbolic_range_eV": 0.0, "absorption_of_a_small_sphere_in_water_um2_per_um3": {"400 to 700 nm": 18, "700 to 1350 nm": 5.4}, "mean_interband_ε2_from_800_to_2500_nm": 41}, "structure": {"cell": {"a": 4.391, "c": 10.142}, "sites": [["La", "2g", 0, 0.5, 0.2346], ["Rh", "1a", 0, 0, 0], ["Rh", "1b", 0.5, 0.5, 0], ["Rh", "2g", 0, 0.5, 0.6375], ["Ga", "1c", 0.5, 0.5, 0.5], ["Ga", "2g", 0, 0.5, 0.882], ["Sn", "1d", 0, 0, 0.5]], "relaxed_in": "r²SCAN", "starting_structure": "a calculated one from the Alexandria database"}, "ground_state": {"method": "r²SCAN", "program": "dft", "energy_above_hull_meV_per_atom": 22, "magnetic_order": "none"}, "notes_on_the_results": {"notes": ["The free electrons' plasma energy is 3.72 eV (4.2 across c and 2.5 along c). The plasmon is given for light polarised across c, where the crystal conducts best. That polarisation's ε₁ first rises through zero at 5.11 eV, but with an ε₂ of 5.5 that is too damped to count as a plasmon. The lowest zero that is sharp, or has little loss, is the plasmon at 13.08 eV.", "Up to 8 eV, the mean ε₂ of the transitions between bands has a local peak of 6.2 at 7.3 eV. For light polarised across c, the ε₂ of the transitions between bands is already over 1 at 0.3 eV, the lowest energy that is looked at, so no onset is given. A clear window, in which it stays under 1 just above the plasmon, is looked for only where the plasmon lies under 5 eV.", "At 633 nm, depending on the polarisation, it reflects 55% across c and 50% along c, a contrast of 5 points.", "The absorption of a small sphere of it in water has no strong, clear peak between 0.5 and 5 eV, but rises to 70 μm² per μm³ by 5 eV. The sphere's plasmon needs ε₁ near −3.5 and a small ε₂.", "From 6.15 eV to 7.37 eV, ε₁ is negative for one polarisation and positive for another, and that is the widest of several such stretches. But to count as hyperbolic it has to be larger in size than ε₂ in both, and no such range is 0.05 eV wide. Within that stretch it comes nearest at 6.94 eV, where ε is 1.2 + 5.7i across c and −1.1 + 5.0i along c."]}, "run_times": {"this_property": ["r²SCAN single point with independent-particle optics (10 atoms, 294 k-points, 147-point k-mesh for the optics, 175 bands, k·p interpolation between the k-points): 97 s on 4 vCPUs (AMD EPYC)."]}}